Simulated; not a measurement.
{"formula": "Sr2SiO4", "space_group": "P2_1/c", "property": "spin–orbit splittings at the band edges", "method": {"name": "r²SCAN with spin–orbit coupling", "program": "dft", "known_error": "In our tests on 11 semiconductors with no atom heavier than tellurium, r²SCAN's split-off energies were typically 5% under the measured ones (in Carrier and Wei, arXiv:cond-mat/0403409), while its gaps are usually too narrow, and its spin splittings have had only one test against measurement (Sakano et al., arXiv:1205.3005)."}, "notes": ["The bands, and so the gap, were made self-consistent with spin–orbit coupling, with no atom moved.", "The crystal has an inversion, which with time reversal keeps every level twofold, so no band's spins are split.", "Coordinates of k are in the reciprocal axes of the conventional cell.", "The remaining notes are on the crystal's structure and ground state.", "The gap in r²SCAN is typically 20 to 30% too narrow, by our tests."], "values": {"r²SCAN_gap_without_the_coupling_eV": 5.4, "r²SCAN_gap_with_the_coupling_eV": 5.4, "valence_top_at": "zone-boundary point k = (0.5, 0, 0)", "conduction_bottom_at": "Γ", "valence_spin_splitting_meV": 0, "valence_spin_splitting_coefficient_α_eV_Å": 0, "conduction_spin_splitting_meV": 0, "conduction_spin_splitting_coefficient_α_eV_Å": 0}, "structure": {"cell": {"a": 5.673, "b": 7.089, "c": 11.01, "beta": 117.85}, "sites": [["Sr", "4e", 0.0296, 0.0003, 0.3026], ["Sr", "4e", 0.3135, 0.1579, 0.0767], ["Si", "4e", 0.3395, 0.7212, 0.0813], ["O", "4e", 0.155, 0.6774, 0.6412], ["O", "4e", 0.2429, 0.6816, 0.4292], ["O", "4e", 0.2909, 0.0042, 0.5698], ["O", "4e", 0.3459, 0.2308, 0.8221]], "relaxed_in": "r²SCAN", "starting_structure": "a calculated one from the Materials Project"}, "ground_state": {"method": "r²SCAN", "program": "dft", "energy_above_hull_meV_per_atom": 0, "magnetic_order": "none"}, "notes_on_the_results": {"notes": ["Without the coupling, neither edge is a threefold level that lies clear of the other bands, so no split-off energy is given."]}, "run_times": {"this_property": ["r²SCAN+SOC single point with band energies (28 atoms, 24 k-points, with a search for the band edges): 10 min on 16 vCPUs (AMD EPYC)."]}}